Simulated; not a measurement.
{"formula": "NiPd4AlP", "space_group": "P4/mmm", "property": "optical response and colour of a metal", "method": {"name": "r²SCAN", "program": "dft", "known_error": "In our tests on 21 metals, its reflectance near 633 nm missed the measured one by 4 percentage points in the median, but by 19 to 28 in copper, TiN and AuAl₂, and in an earlier test by 38 in VN."}, "notes": ["The spectrum is that of independent particles, without local fields or spin–orbit coupling. The free electrons' damping isn't calculated, but taken as 0.1 eV. The transitions between bands are smeared by 0.1 eV, and their lifetimes, which would smooth peaks and dips, are left out.", "A reflectance is a flat surface's at normal incidence, and the colour is that of its mirror reflection in daylight. They and ε are means over polarisations. The film is free-standing and has that mean ε, and the sunlight is AM1.5G. The sphere is far smaller than the wavelength, and a value for a range is a mean over photon energy.", "The lowest plasmon is taken as the first energy at which ε₁ rises through zero with an ε₂ under 2, or under 5 if that zero is sharp. The strongest peak of energy loss can lie far higher. Over 8 eV ε₁ often grazes zero, so the plasmon can be many eV wide, and another zero could have counted. Its energy hasn't been tested against measurement."], "structure": {"cell": {"a": 3.882, "c": 6.518}, "sites": [["Ni", "1a", 0, 0, 0], ["Pd", "4i", 0, 0.5, 0.2768], ["Al", "1c", 0.5, 0.5, 0], ["P", "1b", 0, 0, 0.5]], "relaxed_in": "r²SCAN", "starting_structure": "a calculated one from the Open Quantum Materials Database"}, "values": {"unscreened_plasma_energy_of_free_electrons_eV": 2.98, "least_unscreened_plasma_energy_over_polarisations_eV": 2.81, "polarisation_of_plasmon_and_onset": "along c", "lowest_plasmon_eV": 18.26, "interband_onset_eV": null, "reflectance_percent": {"450 nm": 56, "550 nm": 63, "633 nm": 67, "650 nm": 68}, "permittivity_at_633_nm": {"ε1": -11, "ε2": 24}, "interband_ε2": {"0.5 eV": 18, "0.75 eV": 28, "1 eV": 50, "1.25 eV": 86, "1.5 eV": 48, "2 eV": 23, "3 eV": 10, "5 eV": 6.0}, "plasmonic_quality_−ε1/ε2_at_633_nm": 0.45, "colour_CIELAB": {"L*": 84, "a*": 0, "b*": 6, "C*": 6}, "sunlight_absorbed_by_an_opaque_piece_percent": 35, "daylight_through_a_10_nm_film_percent": 21, "width_of_hyperbolic_range_eV": 0.0, "absorption_of_a_small_sphere_in_water_um2_per_um3": {"400 to 700 nm": 17, "700 to 1350 nm": 2.5}, "mean_interband_ε2_from_800_to_2500_nm": 49}, "ground_state": {"method": "r²SCAN", "program": "dft", "energy_above_hull_meV_per_atom": 67, "magnetic_order": "none"}, "notes_on_the_results": {"notes": ["The free electrons' plasma energy is 2.98 eV (2.8 across c and 3.3 along c). The plasmon is given for light polarised along c, where the crystal conducts best. That polarisation's ε₁ first rises through zero at 0.43 eV, but with an ε₂ of 21 that is too damped to count as a plasmon. The lowest zero that is sharp, or has little loss, is the plasmon at 18.26 eV.", "Up to 8 eV, the mean ε₂ of the transitions between bands has a local peak of 87 at 1.2 eV. For light polarised along c, the ε₂ of the transitions between bands is already over 1 at 0.3 eV, the lowest energy that is looked at, so no onset is given. A clear window, in which it stays under 1 just above the plasmon, is looked for only where the plasmon lies under 5 eV.", "The absorption of a small sphere of it in water has no strong, clear peak between 0.5 and 5 eV, but rises to 63 μm² per μm³ by 5 eV. The sphere's plasmon needs ε₁ near −3.5 and a small ε₂.", "From 7.08 eV to 8 eV, the highest that is looked at, ε₁ is negative for one polarisation and positive for another, and that is the widest of several such stretches. But to count as hyperbolic it has to be larger in size than ε₂ in both, and no such range is 0.05 eV wide. Within that stretch it comes nearest at 7.69 eV, where ε is 0.60 + 4.9i across c and −0.61 + 5.1i along c."]}, "run_times": {"this_property": ["r²SCAN single point with independent-particle optics (7 atoms, 576 k-points, 106 bands, k·p interpolation between the k-points): 90 s on 4 vCPUs (AMD EPYC)."]}}